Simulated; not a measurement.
{"formula": "Gd2Te4SO14", "space_group": "P-1", "property": "magnetic ground state among collinear orders", "method": {"name": "r²SCAN", "program": "dft", "known_error": "On compounds whose moments are Gd's in our tests, it told rightly whether a magnet has a net moment or is an antiferromagnet in 74 of 88, and gave a net moment to 14 of the 68 antiferromagnets. Its competing phases and elements may have used any of our builds. Put on one zero, their energies agreed within 0.13 meV per atom in nine of ten, but about one magnetic run in fifty ended in another state."}, "notes": ["The moments are spins alone, and a site's is that within a sphere whose radius is about 0.4 of its atom's shortest bond.", "A label such as Gd1 counts that element's sites, in the structure's order.", "The values with spin–orbit coupling rest on a further run, with no atom moved and the spins started along c. All the others leave it out.", "The gap in r²SCAN is typically 20 to 30% too narrow, by our tests."], "caution": "Some of these results are doubtful; see the notes after them.", "values": {"magnetic_order": "ferrimagnetic", "kind_of_order_is_decided_in_this_method": false, "net_moment_μB_per_formula_unit": 0.0, "site_moments_μB": {"Gd1": 6.88, "Gd2": -6.83}, "with_spin_orbit": {"sizes_of_spin_moments_μB": {"Gd": 6.83}}, "without_it_on_the_same_k_points": {"sizes_of_spin_moments_μB": {"Gd": 6.85}}, "list_of_orders": [{"order": "spins opposed in all of the Gd1–Gd2 pairs at 3.79 Å, none at 4.28 Å, all of the Gd2–Gd2 pairs at 5.70 Å and all of the Gd1–Gd1 pairs at 6.01 Å", "energy_meV_per_magnetic_atom": -0.2}, {"order": "spins opposed in all of the Gd1–Gd2 pairs at 3.79 Å, none at 4.28 Å, all of the Gd2–Gd2 pairs at 5.70 Å and none of the Gd1–Gd1 pairs at 6.01 Å", "energy_meV_per_magnetic_atom": -0.2}, {"order": "spins opposed in all of the Gd1–Gd2 pairs at 3.79 Å, all at 4.28 Å, all of the Gd2–Gd2 pairs at 5.70 Å and all of the Gd1–Gd1 pairs at 6.01 Å", "energy_meV_per_magnetic_atom": -0.2}, {"order": "the ground state's order (spins opposed in all of the Gd1–Gd2 pairs at 3.79 Å, all at 4.28 Å, none of the Gd2–Gd2 pairs at 5.70 Å and none of the Gd1–Gd1 pairs at 6.01 Å)", "energy_meV_per_magnetic_atom": -0.2}, {"order": "parallel spins", "energy_meV_per_magnetic_atom": 0}]}, "structure": {"cell": {"a": 6.893, "b": 9.419, "c": 10.004, "alpha": 90.07, "beta": 72.78, "gamma": 88.22}, "sites": [["Gd", "2i", 0.1324, 0.197, 0.4189], ["Gd", "2i", 0.2594, 0.9761, 0.7198], ["Te", "2i", 0.1261, 0.2523, 0.0432], ["Te", "2i", 0.2599, 0.8933, 0.2153], ["Te", "2i", 0.4281, 0.6371, 0.8592], ["Te", "2i", 0.4432, 0.6951, 0.458], ["S", "2i", 0.0213, 0.4541, 0.7169], ["O", "2i", 0.0193, 0.9222, 0.3661], ["O", "2i", 0.0344, 0.3823, 0.5832], ["O", "2i", 0.0828, 0.1221, 0.1921], ["O", "2i", 0.0879, 0.4057, 0.2794], ["O", "2i", 0.09, 0.6293, 0.1621], ["O", "2i", 0.1822, 0.1157, 0.9045], ["O", "2i", 0.2197, 0.8051, 0.5629], ["O", "2i", 0.2304, 0.4791, 0.7228], ["O", "2i", 0.2254, 0.7804, 0.8864], ["O", "2i", 0.3671, 0.1631, 0.5599], ["O", "2i", 0.3895, 0.7317, 0.2813], ["O", "2i", 0.3987, 0.0238, 0.2913], ["O", "2i", 0.4207, 0.2543, 0.0451], ["O", "2i", 0.4453, 0.3137, 0.3258]], "relaxed_in": "r²SCAN", "starting_structure": "a measured one from the Crystallography Open Database"}, "ground_state": {"method": "r²SCAN", "program": "dft", "energy_above_hull_meV_per_atom": 0}, "notes_on_the_results": {"notes": ["By their coarse meshes of k-points, the list's energies can be several meV off.", "The lowest orders that were compared lie within 1 meV per magnetic atom of each other, so in this method the crystal would order only below about 10 K, if at all, unless other pairs of spins couple more strongly.", "The magnetic order is undecided, since the lowest states are too close to rank with confidence. One of them has a net moment of 7.0 μB per formula unit, and the values are for another. Its opposed Gd moments are equal, as in an antiferromagnet, and it counts as ferrimagnetic only because no symmetry relates their sites. Spins are opposed in all of the Gd1–Gd2 pairs at 3.79 Å and in all at 3.95 Å.", "This is the lowest state found from 34 collinear starts. The list's distances and energies, per Gd, are from rougher runs with fewer k-points, on the structure relaxed from parallel spins. With the full k-points, and relaxed only where that promised a gain, this state lies 0.2 meV per Gd below parallel spins. Relaxing this order promised next to no gain, so its structure is the one to which the parallel start relaxed. The list leaves out further states, from −0.2 up."]}}